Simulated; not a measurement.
{"formula": "BaCaSn", "space_group": "Pnma", "property": "electric field gradients and quadrupole couplings", "method": {"name": "r²SCAN", "program": "dft", "known_error": "In our tests on 74 crystals, 83 quadrupole couplings of various elements lay typically 10% from the measured ones, and within 25% four times in five, though small ones can be far off."}, "notes": ["The gradients are for atoms at rest. Vzz is the tensor's principal value of largest size. A coupling is the size of eQVzz/h, for the isotope's tabulated quadrupole moment Q (Stone, IAEA, INDC(NDS)-0833, 2021).", "Spin–orbit coupling is left out, which can move the gradients at and beside Sn. In our tests it moved some heavy elements' by next to nothing, and Bi's in Bi₂Se₃ by over half."], "values": {"sites": {"Ba": {"Vzz_1e21_V_per_m2": 6.56, "asymmetry": 0.36, "Vzz_axis": "at 23° to its shortest bond (to Sn)", "isotope": "137Ba", "quadrupole_coupling_size_MHz": 37.4, "highest_NQR_line_MHz": 19.1}, "Ca": {"Vzz_1e21_V_per_m2": -0.37, "asymmetry": 0.77, "isotope": "43Ca", "quadrupole_coupling_size_MHz": 0.364, "highest_NQR_line_MHz": 0.073}, "Sn": {"Vzz_1e21_V_per_m2": 2.8, "asymmetry": 0.33}}}, "structure": {"cell": {"a": 8.898, "b": 5.318, "c": 9.674}, "sites": [["Ba", "4c", 0.0207, 0.25, 0.1818], ["Ca", "4c", 0.1441, 0.25, 0.5728], ["Sn", "4c", 0.2768, 0.25, 0.8928]], "relaxed_in": "r²SCAN", "starting_structure": "a calculated one from the Materials Project"}, "ground_state": {"method": "r²SCAN", "program": "dft", "energy_above_hull_meV_per_atom": 0, "magnetic_order": "none"}, "notes_on_the_results": {"notes": ["The remaining notes are on the crystal's structure and ground state.", "At its size, the gap in r²SCAN is typically 20 to 40% too narrow, by our tests, and can be under half the real one."]}, "run_times": {"this_property": ["r²SCAN single point with electric field gradients (12 atoms, 90 k-points): 8 s on 4 vCPUs (AMD EPYC)."]}}